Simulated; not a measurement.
{"formula": "ScAgGe", "space_group": "Pnma", "property": "plasma frequency and Fermi velocity", "method": {"name": "r²SCAN", "program": "The DFT code and BoltzTraP2 26.3.1", "known_error": "In our tests on 28 metals, its plasma frequencies missed the measured ones by 13% in the median and were mostly too high, most of all in the magnets Fe and FeSn, at 1.7 and 2.6 times the measured."}, "notes": ["BoltzTraP2 interpolated the bands from 2810 irreducible k-points. The sums over the Fermi surface are at 300 K, without spin–orbit coupling. The plasma frequency is Drude's, unscreened. All electrons are taken to have one mean free path λ, which isn't calculated. Correlations that make electrons heavier are left out."], "caution": "Some of these results are doubtful; see the notes after them.", "structure": {"cell": {"a": 6.835, "b": 4.07, "c": 7.944}, "sites": [["Sc", "4c", 0.0358, 0.25, 0.1814], ["Ag", "4c", 0.137, 0.25, 0.5558], ["Ge", "4c", 0.2362, 0.25, 0.872]], "relaxed_in": "r²SCAN", "starting_structure": "a calculated one from the Open Quantum Materials Database"}, "values": {"plasma_frequency_eV": 1.04, "rms_fermi_velocity_1e5_m_per_s": 2.55, "resistivity_times_mean_free_path_1e-16_ohm_m2": 132, "lowest_plasma_frequency_eV": 0.66, "highest_plasma_frequency_eV": 1.46, "resistivity_times_mean_free_path_along_best_axis_1e-16_ohm_m2": 73.1, "resistivity_times_mean_free_path_along_worst_axis_1e-16_ohm_m2": 270}, "ground_state": {"method": "r²SCAN", "program": "dft", "energy_above_hull_meV_per_atom": 8, "magnetic_order": "none"}, "notes_on_the_results": {"notes": ["The plasma frequency is 1.46 eV along b, 0.84 along c and 0.66 along a, with a root mean square of 1.04. On their own k-mesh, these sums have 0.12 states per eV and atom at the Fermi level.", "The resistivity times λ is 73.1 × 10⁻¹⁶ Ω m² along b, 189 along c and 270 along a, with a harmonic mean of 132.", "In this method it has few carriers, whose number rests on a slight overlap of the bands, so these figures are only rough.", "The remaining notes are on the crystal's structure and ground state.", "The crystal lies 8 meV per atom above another structure of this formula, one from the Materials Project in space group P-62m.", "The ground state's bands, in r²SCAN, touch or overlap only slightly, and that functional can close a real gap."]}, "run_times": {"this_property": ["r²SCAN single point with band energies, 10 runs (12 atoms, 224 k-points): from 13 s (bands at 69 k-points) to 78 s (bands at 1,078 k-points) on 16 vCPUs (Intel Xeon), summing to 5.7 min.", "BoltzTraP2, band interpolation and Boltzmann transport, 5 runs (12 atoms): from 3 s (4 bands, 69 irreducible k-points) to 56 s (6 bands, 2,810 irreducible k-points) on 4 vCPUs (AMD EPYC), summing to 74 s.", "Together these used 96 vCPU-minutes."]}}